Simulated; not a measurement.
{"formula": "SrCa3Sn2", "space_group": "Pmc2_1", "property": "electric field gradients and quadrupole couplings", "method": {"name": "r²SCAN", "program": "dft", "known_error": "In our tests on 74 crystals, 83 quadrupole couplings of various elements lay typically 10% from the measured ones, and within 25% four times in five, though small ones can be far off."}, "notes": ["The gradients are for atoms at rest. Vzz is the tensor's principal value of largest size. A coupling is the size of eQVzz/h, for the isotope's tabulated quadrupole moment Q (Stone, IAEA, INDC(NDS)-0833, 2021). A site's number counts its element's sites in the structure's order.", "Spin–orbit coupling is left out, which can move the gradients at and beside Sn. In our tests it moved some heavy elements' by next to nothing, and Bi's in Bi₂Se₃ by over half."], "caution": "Some of these results are doubtful; see the notes after them.", "structure": {"cell": {"a": 5.112, "b": 9.569, "c": 8.234}, "sites": [["Sr", "2a", 0, 0.0662, 0], ["Ca", "2a", 0, 0.3252, 0.3697], ["Ca", "2b", 0.5, 0.1828, 0.6722], ["Ca", "2b", 0.5, 0.4293, 0.0441], ["Sn", "2a", 0, 0.3606, 0.7614], ["Sn", "2b", 0.5, 0.144, 0.2793]], "relaxed_in": "r²SCAN", "starting_structure": "a calculated one from the Alexandria database"}, "values": {"sites": {"Sr": {"Vzz_1e21_V_per_m2": 3.03, "asymmetry": 0.38, "isotope": "87Sr", "quadrupole_coupling_size_MHz": 22.4, "highest_NQR_line_MHz": 3.68}, "Ca1": {"Vzz_1e21_V_per_m2": 1.03, "asymmetry": 0.22, "Vzz_axis": "towards a neighbouring Sn", "isotope": "43Ca", "quadrupole_coupling_size_MHz": 1.02, "highest_NQR_line_MHz": 0.217}, "Ca2": {"Vzz_1e21_V_per_m2": 0.92, "asymmetry": 0.27, "Vzz_axis": "at 83° to its shortest bond (to Sn)", "isotope": "43Ca", "quadrupole_coupling_size_MHz": 0.904, "highest_NQR_line_MHz": 0.192}, "Ca3": {"Vzz_1e21_V_per_m2": 0.73, "asymmetry": 0.64, "Vzz_axis": "at 26° to its shortest bond (to Sn)", "isotope": "43Ca", "quadrupole_coupling_size_MHz": 0.723, "highest_NQR_line_MHz": 0.148}, "Sn1": {"Vzz_1e21_V_per_m2": 1.06, "asymmetry": 0.83}, "Sn2": {"Vzz_1e21_V_per_m2": -3.76, "asymmetry": 0.85}}}, "ground_state": {"method": "r²SCAN", "program": "dft", "energy_above_hull_meV_per_atom": 6, "magnetic_order": "none"}, "notes_on_the_results": {"notes": ["Where the asymmetry is near 1, Vzz's sign and axis say little.", "The remaining notes are on the crystal's structure and ground state.", "At its size, the gap in r²SCAN is typically 20 to 40% too narrow, by our tests, and can be under half the real one."]}, "run_times": {"this_property": ["r²SCAN single point with electric field gradients (12 atoms, 108 k-points): 38 s on 4 vCPUs (AMD EPYC)."]}}